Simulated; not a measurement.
{"formula": "Cu6SnWS8", "space_group": "F-43m", "property": "point defect", "of": {"defect": "Sm on Cu's site"}, "method": {"name": "DD-RSH-CAM supercell at one k-point, with the atoms held where r²SCAN left them after a search in PBEsol, and corrected for its size, with the 4f electrons of Sm held in the core, as many as Sm³⁺ has", "program": "VASP 6.6.1, with our DFT code for the band gap and the permittivities, and pydefect 0.10.1 for the correction", "known_error": "This sort of defect wasn't checked systematically, but donors' levels deeper than 0.1 eV were 0.4 eV from measured ones on average, and anion vacancies' 0.2 eV; any level at which the 4f shell of Sm gains or loses an electron is missing, and so is any charge that needs one."}, "notes": ["Charges from +2 to 0 were calculated, in a supercell of 64 atoms whose images lie 10.8 Å apart. There, at one mean-value k-point, away from Γ, VASP relaxed nine defect structures with PBEsol, and then, with r²SCAN, the best at each charge that the defect held. A relaxation stops, often at its first step in the second functional, once it is predicted to gain under 4 meV more in the first or 8 meV in the second, and that gain is counted. One that runs out of steps may have up to 50 meV left. The size correction (after Kumagai and Oba) uses a static permittivity of 8.4.", "Only the nearest neighbours are listed, so longer bonds may be left out.", "The remaining notes are on the crystal's structure and ground state.", "r²SCAN puts Cu's and Ag's filled d levels too high, so such a compound's gap is typically 0.6 to 1.1 eV too narrow, and can close."], "caution": "Some of these results are doubtful; see the notes after them.", "values": {"host_band_gap_eV": 2.18, "stable_charges": [2, 1, 0], "further_charges_may_be_stable": true, "transition_levels": [{"charges": "+2/+1", "above_valence_band_eV": 0.87, "below_conduction_band_eV": 1.31}, {"charges": "+1/0", "above_valence_band_eV": 1.51, "below_conduction_band_eV": 0.67}]}, "structure": {"cell": {"a": 10.808}, "sites": [["Cu", "24f", 0.2515, 0, 0], ["Sn", "4c", 0.25, 0.25, 0.25], ["W", "4a", 0, 0, 0], ["S", "16e", 0.3803, 0.3803, 0.3803], ["S", "16e", 0.8795, 0.8795, 0.8795]], "relaxed_in": "r²SCAN", "starting_structure": "a calculated one from the Materials Cloud three-dimensional crystals database, as copied in the data set Massive Atomic Diversity"}, "ground_state": {"method": "r²SCAN", "program": "our DFT code", "energy_above_hull_meV_per_atom": 0, "magnetic_order": "none"}, "notes_on_the_results": {"notes": ["VASP then ran DD-RSH-CAM on three of the defect's structures and on the perfect cell, with the atoms held. Those are the states that were stable in r²SCAN or might become so, and the hybrid hasn't tested any other charge. The valence-band top is the perfect cell's highest level, moved by r²SCAN's step from its k-point to the true top, and the gap of 2.2 eV is DD-RSH-CAM's by our DFT code. These values leave out spin–orbit coupling, which narrows the ground state's gap by 0.03 eV. DD-RSH-CAM's share of exact exchange falls from 100% at short range to 14% at long range, which is the inverse of the crystal's electronic permittivity, and is half way between at 0.4 Å. Where a band edge is made of d levels whose shell isn't full, DD-RSH-CAM's gap can be far too wide: by 1 to 3 eV in the monoxides from MnO to NiO (Liu et al., 2020, J. Phys.: Condens. Matter 32, 015502). In our tests it is 0.7 eV too wide in TiO₂, whose shell is empty, and in LiCoO₂, whose cobalt has no moment, it is 6.5 eV where HSE06 gives 4.2. In our tests DD-RSH-CAM gives Cu₂O its measured gap, but makes those of CuCl, CuBr and CuI 0.5 to 0.8 eV too wide.", "As the Fermi level rises through the gap, the defect's charge goes from +2 to +1, then 0. (+2/+1) lies 0.87 eV above the valence-band top and 1.31 eV below the conduction-band bottom. (+1/0) lies 1.51 eV above the valence-band top and 0.67 eV below the conduction-band bottom. No negative state was found to be stable in the gap.", "Counting from the valence-band top, the study from r²SCAN's energies, in HSE06's gap of 1.6 eV, has (+2/+1) at 0.95 eV; (+1/0) at 1.31 eV. That puts (+2/+1) 0.65 eV and (+1/0) 0.29 eV below HSE06's conduction-band bottom.", "At a charge of +2, it has 5 S at 2.64 to 3.10 Å and 2 Cu at 2.99 Å, where Cu had 4 S at 2.31 Å and 1 W at 2.72 Å (of which 1 W is now 3.70 Å away and 1 S is now 3.46 Å away), and lies 1.6 Å off the site. At a charge of +1, with one unpaired electron and 70% of the atoms' spin on one W, it has 4 S at 2.63 to 2.75 Å, where Cu had 4 S at 2.31 Å and 1 W at 2.72 Å (of which 1 W is now 3.21 Å away), and lies 0.5 Å off the site. At a charge of 0, it has 4 S at 2.63 to 2.68 Å and 1 W at 3.05 Å, where Cu had 4 S at 2.31 Å and 1 W at 2.72 Å, and lies 0.3 Å off the site.", "At a charge of 0, DD-RSH-CAM leaves a force of 0.9 eV/Å, net of any in the perfect cell, on an atom, so that state might gain up to some tenths of an eV by relaxing.", "The 4f electrons of Sm are held in the core, so any band edge, level or trapping that they would bring is left out. No run was made at a negative charge, since the search stops where PBEsol shows no level of the defect's own for more electrons, so such a state isn't ruled out. Not every starting structure settled in the search for a distortion that traps an electron at a charge of +2, so a lower state at a charge of +1 may have been missed.", "The remaining notes are on the crystal's structure and ground state.", "Learned potentials relaxed some other structures of this formula and put them higher, and DFT didn't calculate them, so one may still be lower."]}, "run_times": {"this_property": ["Our DFT code, r²SCAN DFPT permittivity and Born charges with their ground state (16 atoms, 5×5×5 k-mesh, further k-points of its own for the field's response): 37 s on 16 vCPUs (AMD EPYC).", "Our DFT code, RPA@r²SCAN dielectric matrix at one q-point with its ground state (16 atoms, 1 k-point, 1,317 empty bands, 150 eV screening cutoff): 26 s on 16 vCPUs (AMD EPYC).", "Our DFT code, DD-RSH-CAM single point (16 atoms, 4×4×4 k-mesh): 72 s on 16 vCPUs (AMD EPYC).", "Our DFT code, r²SCAN single point (16 atoms, 3×3×3 k-mesh): 11 s on 4 vCPUs (AMD EPYC).", "Our DFT code, HSE06 single point (16 atoms, 4×4×4 k-mesh): 38 s on 16 vCPUs (AMD EPYC).", "Our DFT code, r²SCAN single point with band energies (16 atoms, 4×4×4 k-mesh, bands at 4 k-points): 13 s on 4 vCPUs (AMD EPYC).", "Our DFT code, r²SCAN DFPT Γ-point phonons, permittivity and Born charges with their ground state (16 atoms, 5×5×5 k-mesh, further k-points of its own for the field's response): 98 s on 16 vCPUs (AMD EPYC).", "pydefect, finite-size charge corrections, 15 runs: 2 to 5 s each on 4 vCPUs (AMD EPYC), summing to 44 s.", "Its runs, timed or not, include those on the perfect crystal, and the semilocal search for the defect's structures."]}}